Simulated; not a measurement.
{"series": "A free film of a compound in the phase polar orthorhombic (Pca2₁) with (101) faces, 8 layers of cations thick, at its crystal's own lattice, with 1 × (O replaced by NH) on each face of the cell", "what_changes": "the compound", "about": "These values are gathered from the members' own records, and the series may have further members that aren't given here. A pair of members is compared in the methods that have both. The methods disagree on it if two put it in opposite orders, each by more than any stated margin, and it's otherwise too close to tell if one is within that margin. Signs are counted likewise. A percentage is null where the mean size is within the margin. Agreement between methods doesn't show that they're right.", "quantities": [{"quantity": "the film's energy over the compound's usual crystal, against free NH3 and H2O at 0 K, in meV per cation", "methods_and_checks": ["Single points, in VASP unless another code is named, on r²SCAN+rVV10 structures that the learned potential PET-MAD searched, at 0 K with static nuclei. One-shot HSE06 is HSE06's energy and levels on r²SCAN+rVV10's orbitals, without self-consistency. It hasn't been checked against measurements. A search with twice the effort, from another seed, found a lower form, by over 0.02 J/m², in 3 of 34 films with an ending or moved ions that keep their phase. The largest gain was 0.09 J/m², or 8% of their mean surface energy. The records give the forms so found, but a film with no such start may have missed as much."], "members": [{"member": "HfO2", "note": "A film that we count as having left this phase is 0.07 J/m² lower in r²SCAN+rVV10. Its faces have over 11 μC/cm² of uncancelled charge. The bare film that its change counts from is only metastable, 0.27 J/m² over one that has left the phase, in r²SCAN+rVV10.", "r²SCAN+rVV10": 835.9, "r²SCAN": 781.0, "PBEsol": 721.3, "LDA": 774.0, "one-shot HSE06": 729.9, "HSE06": 728.0}, {"member": "ZrO2", "note": "A film that we count as having left this phase is 0.14 J/m² lower in r²SCAN+rVV10. Its faces have over 11 μC/cm² of uncancelled charge. Any faces with which it leaves its phase are passed over, so its faces needn't be those that it has at other thicknesses. The bare film that its change counts from is only metastable, 0.24 J/m² over one that has left the phase, in r²SCAN+rVV10.", "r²SCAN+rVV10": 773.7, "r²SCAN": 722.9, "PBEsol": 671.9, "LDA": 723.2, "one-shot HSE06": 684.4, "HSE06": 684.3}, {"member": "Hf0.5Zr0.5O2", "note": "A film that we count as having left this phase is 0.14 J/m² lower in r²SCAN+rVV10. Its faces have over 11 μC/cm² of uncancelled charge. Any faces with which it leaves its phase are passed over, so its faces needn't be those that it has at other thicknesses. The bare film that its change counts from is only metastable, 0.21 J/m² over one that has left the phase, in r²SCAN+rVV10.", "r²SCAN+rVV10": 794.5, "r²SCAN": 741.7, "PBEsol": 688.5, "LDA": 740.0, "one-shot HSE06": 698.2, "HSE06": 696.5}], "agreement": {"margin": 3.0, "all methods": {"on_each_member's_sign": {"agree": 3, "disagree": 0}, "on_each_pair's_order": {"agree": 3, "disagree": 0}}, "r²SCAN against r²SCAN+rVV10": {"on_each_member's_sign": {"agree": 3, "disagree": 0}, "on_each_pair's_order": {"agree": 3, "disagree": 0}, "mean_difference": -52.8, "mean_absolute_difference_as_percent_of_the_mean_size": 6.6, "mean_absolute_difference_in_changes_between_members_as_percent_of_their_mean_size": 6.6}, "PBEsol against r²SCAN+rVV10": {"on_each_member's_sign": {"agree": 3, "disagree": 0}, "on_each_pair's_order": {"agree": 3, "disagree": 0}, "mean_difference": -107.0, "mean_absolute_difference_as_percent_of_the_mean_size": 13.4, "mean_absolute_difference_in_changes_between_members_as_percent_of_their_mean_size": 20.6}, "LDA against r²SCAN+rVV10": {"on_each_member's_sign": {"agree": 3, "disagree": 0}, "on_each_pair's_order": {"agree": 3, "disagree": 0}, "mean_difference": -55.6, "mean_absolute_difference_as_percent_of_the_mean_size": 6.9, "mean_absolute_difference_in_changes_between_members_as_percent_of_their_mean_size": 18.3}, "one-shot HSE06 against r²SCAN+rVV10": {"on_each_member's_sign": {"agree": 3, "disagree": 0}, "on_each_pair's_order": {"agree": 3, "disagree": 0}, "mean_difference": -97.2, "mean_absolute_difference_as_percent_of_the_mean_size": 12.1, "mean_absolute_difference_in_changes_between_members_as_percent_of_their_mean_size": 26.8}, "HSE06 against r²SCAN+rVV10": {"on_each_member's_sign": {"agree": 3, "disagree": 0}, "on_each_pair's_order": {"agree": 3, "disagree": 0}, "mean_difference": -98.4, "mean_absolute_difference_as_percent_of_the_mean_size": 12.3, "mean_absolute_difference_in_changes_between_members_as_percent_of_their_mean_size": 29.7}}}, {"quantity": "the film's gap, in eV", "methods_and_checks": ["Single points, in VASP unless another code is named, on r²SCAN+rVV10 structures that the learned potential PET-MAD searched, at 0 K with static nuclei. One-shot HSE06 is HSE06's energy and levels on r²SCAN+rVV10's orbitals, without self-consistency. The crystals' ionisation energies in HSE06, one-shot or self-consistent, against 9 from photoemission on oxides and GaN: 7% off on average (our mark is 10%), and 3 are too large in size; the changes between them are 71% off (mark 50%), and 24 of 27 go the right way. This missed our marks. A search with twice the effort, from another seed, found a lower form, by over 0.02 J/m², in 3 of 34 films with an ending or moved ions that keep their phase. The largest gain was 0.09 J/m², or 8% of their mean surface energy. The records give the forms so found, but a film with no such start may have missed as much. With hydrogen on the faces, the levels depend on which of several nearly tied arrangements is lowest. In 33 of our first 94 watered films with several forms, those within 0.1 eV of each other differed by over 0.5 eV in the vacuum's step, and by up to 1.9 eV, or 30% of an ionisation energy. One-shot gaps are wider than self-consistent ones by 10% in TiO2, 32% in CeO2, and within 5% of them in our other compounds that had both."], "members": [{"member": "HfO2", "note": "A film that we count as having left this phase is 0.07 J/m² lower in r²SCAN+rVV10. Its faces have over 11 μC/cm² of uncancelled charge. The bare film that its change counts from is only metastable, 0.27 J/m² over one that has left the phase, in r²SCAN+rVV10.", "r²SCAN+rVV10": 2.71, "one-shot HSE06": 3.7, "HSE06": 3.5}, {"member": "ZrO2", "note": "A film that we count as having left this phase is 0.14 J/m² lower in r²SCAN+rVV10. Its faces have over 11 μC/cm² of uncancelled charge. Any faces with which it leaves its phase are passed over, so its faces needn't be those that it has at other thicknesses. The bare film that its change counts from is only metastable, 0.24 J/m² over one that has left the phase, in r²SCAN+rVV10.", "r²SCAN+rVV10": 2.77, "one-shot HSE06": 3.9, "HSE06": 3.7}, {"member": "Hf0.5Zr0.5O2", "note": "A film that we count as having left this phase is 0.14 J/m² lower in r²SCAN+rVV10. Its faces have over 11 μC/cm² of uncancelled charge. Any faces with which it leaves its phase are passed over, so its faces needn't be those that it has at other thicknesses. The bare film that its change counts from is only metastable, 0.21 J/m² over one that has left the phase, in r²SCAN+rVV10.", "r²SCAN+rVV10": 2.94, "one-shot HSE06": 4.04, "HSE06": 3.86}], "agreement": {"margin": 0.05, "all methods": {"on_each_member's_sign": {"agree": 3, "disagree": 0}, "on_each_pair's_order": {"agree": 3, "disagree": 0}}, "one-shot HSE06 against r²SCAN+rVV10": {"on_each_member's_sign": {"agree": 3, "disagree": 0}, "on_each_pair's_order": {"agree": 3, "disagree": 0}, "mean_difference": 1.07, "mean_absolute_difference_as_percent_of_the_mean_size": 38.2, "mean_absolute_difference_in_changes_between_members_as_percent_of_their_mean_size": 60.9}, "HSE06 against r²SCAN+rVV10": {"on_each_member's_sign": {"agree": 3, "disagree": 0}, "on_each_pair's_order": {"agree": 3, "disagree": 0}, "mean_difference": 0.88, "mean_absolute_difference_as_percent_of_the_mean_size": 31.4, "mean_absolute_difference_in_changes_between_members_as_percent_of_their_mean_size": 60.9}}}, {"quantity": "the energy of the change from the bare film, against free NH3 and H2O at 0 K, in eV for each (O replaced by NH)", "methods_and_checks": ["Single points, in VASP unless another code is named, on r²SCAN+rVV10 structures that the learned potential PET-MAD searched, at 0 K with static nuclei. One-shot HSE06 is HSE06's energy and levels on r²SCAN+rVV10's orbitals, without self-consistency. It hasn't been checked against measurements. A search with twice the effort, from another seed, found a lower form, by over 0.02 J/m², in 3 of 34 films with an ending or moved ions that keep their phase. The largest gain was 0.09 J/m², or 8% of their mean surface energy. The records give the forms so found, but a film with no such start may have missed as much."], "members": [{"member": "HfO2", "note": "A film that we count as having left this phase is 0.07 J/m² lower in r²SCAN+rVV10. Its faces have over 11 μC/cm² of uncancelled charge. The bare film that its change counts from is only metastable, 0.27 J/m² over one that has left the phase, in r²SCAN+rVV10.", "r²SCAN+rVV10": 0.945, "r²SCAN": 0.988, "PBEsol": 0.816, "LDA": 0.792, "one-shot HSE06": 0.878, "HSE06": 0.876}, {"member": "ZrO2", "note": "A film that we count as having left this phase is 0.14 J/m² lower in r²SCAN+rVV10. Its faces have over 11 μC/cm² of uncancelled charge. Any faces with which it leaves its phase are passed over, so its faces needn't be those that it has at other thicknesses. The bare film that its change counts from is only metastable, 0.24 J/m² over one that has left the phase, in r²SCAN+rVV10.", "r²SCAN+rVV10": 0.951, "r²SCAN": 0.983, "PBEsol": 0.829, "LDA": 0.784, "one-shot HSE06": 0.856, "HSE06": 0.858}, {"member": "Hf0.5Zr0.5O2", "note": "A film that we count as having left this phase is 0.14 J/m² lower in r²SCAN+rVV10. Its faces have over 11 μC/cm² of uncancelled charge. Any faces with which it leaves its phase are passed over, so its faces needn't be those that it has at other thicknesses. The bare film that its change counts from is only metastable, 0.21 J/m² over one that has left the phase, in r²SCAN+rVV10.", "r²SCAN+rVV10": 0.977, "r²SCAN": 1.015, "PBEsol": 0.859, "LDA": 0.851, "one-shot HSE06": 0.915, "HSE06": 0.915}], "agreement": {"margin": 0.03, "all methods": {"on_each_member's_sign": {"agree": 3, "disagree": 0}, "on_each_pair's_order": {"agree": 0, "disagree": 0, "too_close_to_tell": 3}}, "r²SCAN against r²SCAN+rVV10": {"on_each_member's_sign": {"agree": 3, "disagree": 0}, "on_each_pair's_order": {"agree": 0, "disagree": 0, "too_close_to_tell": 3}, "mean_difference": 0.0377, "mean_absolute_difference_as_percent_of_the_mean_size": 3.9, "mean_absolute_difference_in_changes_between_members_as_percent_of_their_mean_size": null}, "PBEsol against r²SCAN+rVV10": {"on_each_member's_sign": {"agree": 3, "disagree": 0}, "on_each_pair's_order": {"agree": 1, "disagree": 0, "too_close_to_tell": 2}, "mean_difference": -0.123, "mean_absolute_difference_as_percent_of_the_mean_size": 12.8, "mean_absolute_difference_in_changes_between_members_as_percent_of_their_mean_size": null}, "LDA against r²SCAN+rVV10": {"on_each_member's_sign": {"agree": 3, "disagree": 0}, "on_each_pair's_order": {"agree": 1, "disagree": 0, "too_close_to_tell": 2}, "mean_difference": -0.149, "mean_absolute_difference_as_percent_of_the_mean_size": 15.5, "mean_absolute_difference_in_changes_between_members_as_percent_of_their_mean_size": null}, "one-shot HSE06 against r²SCAN+rVV10": {"on_each_member's_sign": {"agree": 3, "disagree": 0}, "on_each_pair's_order": {"agree": 1, "disagree": 0, "too_close_to_tell": 2}, "mean_difference": -0.0747, "mean_absolute_difference_as_percent_of_the_mean_size": 7.8, "mean_absolute_difference_in_changes_between_members_as_percent_of_their_mean_size": null}, "HSE06 against r²SCAN+rVV10": {"on_each_member's_sign": {"agree": 3, "disagree": 0}, "on_each_pair's_order": {"agree": 1, "disagree": 0, "too_close_to_tell": 2}, "mean_difference": -0.0747, "mean_absolute_difference_as_percent_of_the_mean_size": 7.8, "mean_absolute_difference_in_changes_between_members_as_percent_of_their_mean_size": null}}}, {"quantity": "the vacuum's level beside the polarisation's negative face, over that beside its positive one, in eV", "methods_and_checks": ["Single points, in VASP unless another code is named, on r²SCAN+rVV10 structures that the learned potential PET-MAD searched, at 0 K with static nuclei. One-shot HSE06 is HSE06's energy and levels on r²SCAN+rVV10's orbitals, without self-consistency. It hasn't been checked against measurements. A search with twice the effort, from another seed, found a lower form, by over 0.02 J/m², in 3 of 34 films with an ending or moved ions that keep their phase. The largest gain was 0.09 J/m², or 8% of their mean surface energy. The records give the forms so found, but a film with no such start may have missed as much. With hydrogen on the faces, the levels depend on which of several nearly tied arrangements is lowest. In 33 of our first 94 watered films with several forms, those within 0.1 eV of each other differed by over 0.5 eV in the vacuum's step, and by up to 1.9 eV, or 30% of an ionisation energy."], "members": [{"member": "HfO2", "note": "A film that we count as having left this phase is 0.07 J/m² lower in r²SCAN+rVV10. Its faces have over 11 μC/cm² of uncancelled charge. The bare film that its change counts from is only metastable, 0.27 J/m² over one that has left the phase, in r²SCAN+rVV10.", "r²SCAN+rVV10": 1.87, "r²SCAN": 1.88, "PBEsol": 1.73, "LDA": 1.75}, {"member": "ZrO2", "note": "A film that we count as having left this phase is 0.14 J/m² lower in r²SCAN+rVV10. Its faces have over 11 μC/cm² of uncancelled charge. Any faces with which it leaves its phase are passed over, so its faces needn't be those that it has at other thicknesses. The bare film that its change counts from is only metastable, 0.24 J/m² over one that has left the phase, in r²SCAN+rVV10.", "r²SCAN+rVV10": 1.6, "r²SCAN": 1.61, "PBEsol": 1.49, "LDA": 1.52}, {"member": "Hf0.5Zr0.5O2", "note": "A film that we count as having left this phase is 0.14 J/m² lower in r²SCAN+rVV10. Its faces have over 11 μC/cm² of uncancelled charge. Any faces with which it leaves its phase are passed over, so its faces needn't be those that it has at other thicknesses. The bare film that its change counts from is only metastable, 0.21 J/m² over one that has left the phase, in r²SCAN+rVV10.", "r²SCAN+rVV10": 1.6, "r²SCAN": 1.61, "PBEsol": 1.5, "LDA": 1.52}], "agreement": {"margin": 0.05, "all methods": {"on_each_member's_sign": {"agree": 3, "disagree": 0}, "on_each_pair's_order": {"agree": 2, "disagree": 0, "too_close_to_tell": 1}}, "r²SCAN against r²SCAN+rVV10": {"on_each_member's_sign": {"agree": 3, "disagree": 0}, "on_each_pair's_order": {"agree": 2, "disagree": 0, "too_close_to_tell": 1}, "mean_difference": 0.01, "mean_absolute_difference_as_percent_of_the_mean_size": 0.6, "mean_absolute_difference_in_changes_between_members_as_percent_of_their_mean_size": 0.0}, "PBEsol against r²SCAN+rVV10": {"on_each_member's_sign": {"agree": 3, "disagree": 0}, "on_each_pair's_order": {"agree": 2, "disagree": 0, "too_close_to_tell": 1}, "mean_difference": -0.117, "mean_absolute_difference_as_percent_of_the_mean_size": 6.9, "mean_absolute_difference_in_changes_between_members_as_percent_of_their_mean_size": 14.8}, "LDA against r²SCAN+rVV10": {"on_each_member's_sign": {"agree": 3, "disagree": 0}, "on_each_pair's_order": {"agree": 2, "disagree": 0, "too_close_to_tell": 1}, "mean_difference": -0.0933, "mean_absolute_difference_as_percent_of_the_mean_size": 5.5, "mean_absolute_difference_in_changes_between_members_as_percent_of_their_mean_size": 14.8}}}, {"quantity": "the polar shift in the film's middle, as a percentage of the crystal's", "methods_and_checks": ["Single points, in VASP unless another code is named, on r²SCAN+rVV10 structures that the learned potential PET-MAD searched, at 0 K with static nuclei. One-shot HSE06 is HSE06's energy and levels on r²SCAN+rVV10's orbitals, without self-consistency. It hasn't been checked against measurements. A search with twice the effort, from another seed, found a lower form, by over 0.02 J/m², in 3 of 34 films with an ending or moved ions that keep their phase. The largest gain was 0.09 J/m², or 8% of their mean surface energy. The records give the forms so found, but a film with no such start may have missed as much. With hydrogen on the faces, the levels depend on which of several nearly tied arrangements is lowest. In 33 of our first 94 watered films with several forms, those within 0.1 eV of each other differed by over 0.5 eV in the vacuum's step, and by up to 1.9 eV, or 30% of an ionisation energy."], "members": [{"member": "HfO2", "note": "A film that we count as having left this phase is 0.07 J/m² lower in r²SCAN+rVV10. Its faces have over 11 μC/cm² of uncancelled charge. The bare film that its change counts from is only metastable, 0.27 J/m² over one that has left the phase, in r²SCAN+rVV10.", "r²SCAN+rVV10": 57.0}, {"member": "ZrO2", "note": "A film that we count as having left this phase is 0.14 J/m² lower in r²SCAN+rVV10. Its faces have over 11 μC/cm² of uncancelled charge. Any faces with which it leaves its phase are passed over, so its faces needn't be those that it has at other thicknesses. The bare film that its change counts from is only metastable, 0.24 J/m² over one that has left the phase, in r²SCAN+rVV10.", "r²SCAN+rVV10": 54.0}, {"member": "Hf0.5Zr0.5O2", "note": "A film that we count as having left this phase is 0.14 J/m² lower in r²SCAN+rVV10. Its faces have over 11 μC/cm² of uncancelled charge. Any faces with which it leaves its phase are passed over, so its faces needn't be those that it has at other thicknesses. The bare film that its change counts from is only metastable, 0.21 J/m² over one that has left the phase, in r²SCAN+rVV10.", "r²SCAN+rVV10": 59.0}]}]}